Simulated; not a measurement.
{"formula": "KAgCO3", "space_group": "Ibca", "property": "electric field gradients and quadrupole couplings", "method": {"name": "r²SCAN", "program": "dft", "known_error": "In our tests on 74 crystals, 83 quadrupole couplings of various elements lay typically 10% from the measured ones, and within 25% four times in five, though small ones can be far off."}, "notes": ["The gradients are for atoms at rest. Vzz is the tensor's principal value of largest size. A coupling is the size of eQVzz/h, for the isotope's tabulated quadrupole moment Q (Stone, IAEA, INDC(NDS)-0833, 2021). A site's number counts its element's sites in the structure's order.", "The remaining notes are on the crystal's structure and ground state.", "r²SCAN puts Cu's and Ag's filled d levels too high, so such a compound's gap is typically 0.8 to 1.5 eV too narrow, and can close."], "caution": "Some of these results are doubtful; see the notes after them.", "structure": {"cell": {"a": 5.686, "b": 5.882, "c": 20.579}, "sites": [["K", "8e", 0, 0.25, 0.1807], ["Ag", "8d", 0.25, 0.1351, 0], ["C", "8e", 0, 0.25, 0.3727], ["O", "8e", 0, 0.25, 0.3108], ["O", "16f", 0.1431, 0.115, 0.9028]], "relaxed_in": "r²SCAN", "starting_structure": "a measured one from the Crystallography Open Database"}, "values": {"sites": {"K": {"Vzz_1e21_V_per_m2": 0.95, "asymmetry": 0.42, "Vzz_axis": "towards a neighbouring O", "isotope": "39K", "quadrupole_coupling_size_MHz": 1.39, "highest_NQR_line_MHz": 0.713}, "Ag": {"Vzz_1e21_V_per_m2": -18.0, "asymmetry": 0.0}, "C": {"Vzz_1e21_V_per_m2": 2.77, "asymmetry": 0.31}, "O1": {"Vzz_1e21_V_per_m2": -12.6, "asymmetry": 0.88, "isotope": "17O", "quadrupole_coupling_size_MHz": 7.83, "highest_NQR_line_MHz": 2.11}, "O2": {"Vzz_1e21_V_per_m2": 12.7, "asymmetry": 0.48, "isotope": "17O", "quadrupole_coupling_size_MHz": 7.83, "highest_NQR_line_MHz": 2.26}}}, "ground_state": {"method": "r²SCAN", "program": "dft", "energy_above_hull_meV_per_atom": 0, "magnetic_order": "none"}, "notes_on_the_results": {"notes": ["Where the asymmetry is near 1, Vzz's sign and axis say little."]}, "run_times": {"this_property": ["r²SCAN single point with electric field gradients (24 atoms, 147 k-points): 9 s on 16 vCPUs (AMD EPYC)."]}}